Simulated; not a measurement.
{"formula": "La2Cu4Ga3Si", "space_group": "P-4m2", "property": "relaxed structure and formation energy", "method": {"name": "r²SCAN", "program": "dft", "known_error": "On alloys and other crystals with few anions or none in our tests, it missed measured formation enthalpies by 0.05 eV per atom and volumes by 1.5% on average. Its competing phases and elements may have used any of our builds. Put on one zero, their energies agreed within 0.13 meV per atom in nine of ten, but about one magnetic run in fifty ended in another state."}, "notes": ["A learned potential took the relaxation's first steps, and DFT finished it. No distortion of lower symmetry was looked for, except any that an order of spins or orbitals brings, so the crystal may be unstable against one.", "The hull is built from a list of measured and predicted phases of these elements, in the same method. Most of those were relaxed by a learned potential and then loosely by DFT, which in a few left the potential's cell as it was.", "In our tests the cohesive energies of 22 transition metals missed by 0.4 eV per atom on average, and a compound carries its elements' errors in proportion.", "The states at the Fermi level are averaged over about 0.1 eV.", "A label such as Cu1 counts that element's sites, in the structure's order.", "The formation energy is relative to double hcp La, fcc Cu, α-Ga and diamond Si.", "Our list of phases has no other structure of this formula, so none was compared."], "structure": {"cell": {"a": 4.249, "c": 9.973}, "sites": [["La", "2g", 0, 0.5, 0.2504], ["Cu", "1a", 0, 0, 0], ["Cu", "1b", 0.5, 0.5, 0], ["Cu", "2g", 0, 0.5, 0.6232], ["Ga", "1c", 0.5, 0.5, 0.5], ["Ga", "2g", 0, 0.5, 0.8739], ["Si", "1d", 0, 0, 0.5]], "relaxed_in": "r²SCAN", "before_relaxation": {"source": "a calculated one from the Alexandria database", "space_group": "P-4m2", "cell": {"a": 4.296, "c": 9.957}, "sites": [["La", "2g", 0, 0.5, 0.2516], ["Cu", "1a", 0, 0, 0], ["Cu", "1b", 0.5, 0.5, 0], ["Cu", "2g", 0, 0.5, 0.6222], ["Ga", "1c", 0.5, 0.5, 0.5], ["Ga", "2g", 0, 0.5, 0.8719], ["Si", "1d", 0, 0, 0.5]]}}, "values": {"formation_energy_eV_per_atom": -0.479, "energy_above_hull_meV_per_atom": 50, "cohesive_energy_eV_per_atom": 4.14, "band_gap_eV": 0.0, "states_at_fermi_level_per_eV_per_atom": 0.48, "unenhanced_sommerfeld_coefficient_mJ_per_K2_per_mol_of_atoms": 1.13, "density_g_per_cm3": 7.09, "volume_Å3_per_atom": 18.01, "magnetic_order": "none", "dimensions_of_bonding": 3, "is_polar": false, "nearest_neighbours_Å": {"Cu–Ga": 2.45, "Cu–Si": 2.45, "La–Ga": 3.25}, "neighbours": {"La": "6 Ga (4 at 3.25 and 2 at 3.27 Å), 8 Cu (4 at 3.26 and 4 at 3.28 Å) and 2 Si at 3.27 Å", "Cu1 and Cu2": "4 Ga at 2.47 Å, 4 Cu at 3.00 Å and 4 La at 3.28 Å [distorted cuboctahedron]", "Cu3": "3 Ga (2 at 2.45 and 1 at 2.50 Å), 2 Si at 2.45 Å and 4 La at 3.26 Å", "Ga1": "4 Cu at 2.45 Å, 4 Si at 3.00 Å and 4 La at 3.27 Å", "Ga2": "5 Cu (4 at 2.47 and 1 at 2.50 Å) and 4 La at 3.25 Å", "Si": "4 Cu at 2.45 Å, 4 Ga at 3.00 Å and 4 La at 3.27 Å"}, "shortest_distances_of_other_pairs_Å": {"Ga–Ga": 3.92}, "lowest_mixture_of_other_formulas": [{"formula": "LaCu2GaSi", "space_group": "P4/nmm", "share_of_atoms": 0.5, "formation_energy_eV_per_atom": -0.566, "structure_is_by_analogy": true}, {"formula": "LaGa2", "space_group": "P6/mmm", "share_of_atoms": 0.3, "formation_energy_eV_per_atom": -0.819, "structure_is_from": "the Materials Project"}, {"formula": "Cu", "share_of_atoms": 0.2}], "energy_above_that_mixture_meV_per_atom": 50}, "notes_on_the_results": {"notes": ["No lower state came from starting with parallel or opposed spins."]}, "run_times": {"relaxation_and_ground_state": ["The learned potential PET-MAD, first guess at the structure, which DFT may not use (10 atoms): 10 s on 4 vCPUs (Intel Xeon).", "r²SCAN single point, 8 runs (10 atoms): from 10 s (196 k-points, light settings) to 27 s (196 k-points, spin-polarised, light settings) on 4 vCPUs (AMD EPYC), summing to 2.3 min.", "r²SCAN single point, 4 runs (20 atoms, spin-polarised, light settings): from 16 s (98 k-points) to 28 s (108 k-points) on 16 vCPUs (AMD EPYC), summing to 84 s.", "r²SCAN relaxation, 2 runs (10 atoms, 5 steps): 13 s (256 k-points) and 17 s (486 k-points) on 16 vCPUs (AMD EPYC).", "r²SCAN single point with band energies (10 atoms, 256 k-points, bands at 126 k-points): 14 s on 16 vCPUs (AMD EPYC).", "Together these used 44 vCPU-minutes."]}}